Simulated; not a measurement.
{"formula": "NaCaNi", "space_group": "P-3m1", "property": "plasma frequency and Fermi velocity", "method": {"name": "r²SCAN", "program": "The DFT code and BoltzTraP2 26.3.1", "known_error": "In our tests on 28 metals, its plasma frequencies missed the measured ones by 13% in the median and were mostly too high, most of all in the magnets Fe and FeSn, at 1.7 and 2.6 times the measured."}, "notes": ["BoltzTraP2 interpolated the bands from 2459 irreducible k-points. The sums over the Fermi surface are at 300 K, without spin–orbit coupling. The plasma frequency is Drude's, unscreened. All electrons are taken to have one mean free path λ, which isn't calculated. Correlations that make electrons heavier are left out.", "These are the figures of the magnetic order that is given, and can change much with that order."], "caution": "The crystal's structure or ground state is in some doubt; see the notes after the results.", "values": {"plasma_frequency_eV": 4.19, "rms_fermi_velocity_1e5_m_per_s": 6.17, "resistivity_times_mean_free_path_1e-16_ohm_m2": 19.1, "lowest_plasma_frequency_eV": 3.51, "highest_plasma_frequency_eV": 4.5, "resistivity_times_mean_free_path_along_best_axis_1e-16_ohm_m2": 16.4, "resistivity_times_mean_free_path_along_worst_axis_1e-16_ohm_m2": 28.5, "spin_polarisation_of_current_percent": -9}, "structure": {"cell": {"a": 3.944, "c": 13.284}, "sites": [["Na", "2d", "1/3", "2/3", 0.1138], ["Ca", "2c", 0, 0, 0.3602], ["Ni", "2d", "1/3", "2/3", 0.4996]], "relaxed_in": "r²SCAN", "starting_structure": "a calculated one from the Alexandria database"}, "ground_state": {"method": "r²SCAN", "program": "dft", "energy_above_hull_meV_per_atom": 6, "magnetic_order": "ferromagnetic", "kind_of_order_is_decided_in_this_method": false}, "notes_on_the_results": {"notes": ["The plasma frequency is 4.50 eV in the ab plane and 3.51 along c, with a root mean square of 4.19.", "The resistivity times λ is 16.4 × 10⁻¹⁶ Ω m² in the ab plane and 28.5 along c, with a harmonic mean of 19.1.", "The mean plasma frequency is 2.82 eV for the majority spin and 3.10 eV for the minority spin, which add in squares. In these sums the two spins have 0.31 and 0.21 states per eV and atom, with root-mean-square velocities of 5.39 and 7.15 × 10⁵ m/s. With one relaxation time, the current's spin polarisation is 9%, in favour of the minority spin.", "The remaining notes are on the crystal's structure and ground state.", "The magnetic order is undecided, since the lowest states are too close to rank with confidence. DFT often gives a metal weak moments that the real one lacks, so this one's may not be real."]}, "run_times": {"this_property": ["r²SCAN single point with band energies, 11 runs (6 atoms, 676 k-points, spin-polarised): from 9 s (bands at 69 k-points) to 17 s (bands at 147 k-points) on 16 vCPUs, summing to 2.3 min.", "BoltzTraP2, band interpolation and Boltzmann transport, 5 runs (6 atoms): from 13 s (10 bands, 69 irreducible k-points) to 65 s (10 bands, 2,459 irreducible k-points) on 4 vCPUs (AMD EPYC), summing to 2.2 min.", "Together these used 45 vCPU-minutes."]}}